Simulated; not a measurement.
{"series": "elimination from an adsorbed fragment, as the site's atoms change (reaction: Si₂H₅* + H* → SiH₂* + SiH₄(g); crystal: Si; face: (001)-2×1; cover of the other sites: H; site: neighbouring atoms of two dimers in one row)", "what_changes": "the site's atoms", "about": "These values are gathered from the members' own records, and the series may have further members that aren't given here. A pair of members is compared in the methods that have both. The methods disagree on it if two put it in opposite orders, each by more than any stated margin, and it's otherwise too close to tell if one is within that margin. Signs are counted likewise. A percentage is null where the mean size is within the margin. Agreement between methods doesn't show that they're right.", "quantities": [{"quantity": "the barrier from the lowest earlier minimum on the surface to the saddle, in eV", "methods_and_checks": ["Plane-wave PAW DFT on slabs in the DFT code, with no zero-point terms. A learned potential proposed the structures, r²SCAN+rVV10 converged them, and any other method is a single point on those. This sort of step hasn't been checked against measurements. Where 17 of our saddles' energies from the gas were set against experiments, mostly for small molecules on silicon and metals, r²SCAN+rVV10 was off by 0.38 eV on average (70% of their mean size), and too low in 16. On the same structures the error was 0.30 eV (55%) in rev-vdW-DF2, 0.28 eV (51%) in RPBE. RPBE has no dispersion term, so can put a state that dispersion binds, as it does a large adsorbed molecule, far too high. The methods' agreement is therefore also counted without it. A value “on a cluster” is a hybrid's on the slab, corrected to the named method on a cluster that is cut from it, and so isn't independent of that hybrid's."], "members": [{"member": "at neighbouring atoms of two dimers in one row (Ge–Si₂H₅ and Ge–H)", "r²SCAN+rVV10": 2.3, "HSE06-D3(BJ)": 2.32, "rev-vdW-DF2": 2.19, "RPBE": 2.4}, {"member": "at neighbouring atoms of two dimers in one row (Si–Si₂H₅ and Si–H)", "r²SCAN+rVV10": 2.56, "HSE06-D3(BJ)": 2.54, "rev-vdW-DF2": 2.48, "RPBE": 2.68}], "agreement": {"margin": 0.03, "all methods but RPBE": {"on_each_member's_sign": {"agree": 2, "disagree": 0}, "on_each_pair's_order": {"agree": 1, "disagree": 0}}, "all methods": {"on_each_member's_sign": {"agree": 2, "disagree": 0}, "on_each_pair's_order": {"agree": 1, "disagree": 0}}, "HSE06-D3(BJ) against r²SCAN+rVV10": {"on_each_member's_sign": {"agree": 2, "disagree": 0}, "on_each_pair's_order": {"agree": 1, "disagree": 0}, "mean_difference": 0.0, "mean_absolute_difference_as_percent_of_the_mean_size": 0.8, "mean_absolute_difference_in_changes_between_members_as_percent_of_their_mean_size": 15.4}, "rev-vdW-DF2 against r²SCAN+rVV10": {"on_each_member's_sign": {"agree": 2, "disagree": 0}, "on_each_pair's_order": {"agree": 1, "disagree": 0}, "mean_difference": -0.095, "mean_absolute_difference_as_percent_of_the_mean_size": 3.9, "mean_absolute_difference_in_changes_between_members_as_percent_of_their_mean_size": 11.5}, "RPBE against r²SCAN+rVV10": {"on_each_member's_sign": {"agree": 2, "disagree": 0}, "on_each_pair's_order": {"agree": 1, "disagree": 0}, "mean_difference": 0.11, "mean_absolute_difference_as_percent_of_the_mean_size": 4.5, "mean_absolute_difference_in_changes_between_members_as_percent_of_their_mean_size": 7.7}}}, {"quantity": "the largest rise on the whole way from the reactants to the products, any desorption included, in eV", "methods_and_checks": ["Plane-wave PAW DFT on slabs in the DFT code, with no zero-point terms. A learned potential proposed the structures, r²SCAN+rVV10 converged them, and any other method is a single point on those. This sort of step hasn't been checked against measurements. Where 17 of our saddles' energies from the gas were set against experiments, mostly for small molecules on silicon and metals, r²SCAN+rVV10 was off by 0.38 eV on average (70% of their mean size), and too low in 16. On the same structures the error was 0.30 eV (55%) in rev-vdW-DF2, 0.28 eV (51%) in RPBE. RPBE has no dispersion term, so can put a state that dispersion binds, as it does a large adsorbed molecule, far too high. The methods' agreement is therefore also counted without it. A value “on a cluster” is a hybrid's on the slab, corrected to the named method on a cluster that is cut from it, and so isn't independent of that hybrid's."], "members": [{"member": "at neighbouring atoms of two dimers in one row (Ge–Si₂H₅ and Ge–H)", "r²SCAN+rVV10": 2.3, "HSE06-D3(BJ)": 2.32, "rev-vdW-DF2": 2.19, "RPBE": 2.4}, {"member": "at neighbouring atoms of two dimers in one row (Si–Si₂H₅ and Si–H)", "r²SCAN+rVV10": 2.56, "HSE06-D3(BJ)": 2.54, "rev-vdW-DF2": 2.48, "RPBE": 2.68}], "agreement": {"margin": 0.03, "all methods but RPBE": {"on_each_member's_sign": {"agree": 2, "disagree": 0}, "on_each_pair's_order": {"agree": 1, "disagree": 0}}, "all methods": {"on_each_member's_sign": {"agree": 2, "disagree": 0}, "on_each_pair's_order": {"agree": 1, "disagree": 0}}, "HSE06-D3(BJ) against r²SCAN+rVV10": {"on_each_member's_sign": {"agree": 2, "disagree": 0}, "on_each_pair's_order": {"agree": 1, "disagree": 0}, "mean_difference": 0.0, "mean_absolute_difference_as_percent_of_the_mean_size": 0.8, "mean_absolute_difference_in_changes_between_members_as_percent_of_their_mean_size": 15.4}, "rev-vdW-DF2 against r²SCAN+rVV10": {"on_each_member's_sign": {"agree": 2, "disagree": 0}, "on_each_pair's_order": {"agree": 1, "disagree": 0}, "mean_difference": -0.095, "mean_absolute_difference_as_percent_of_the_mean_size": 3.9, "mean_absolute_difference_in_changes_between_members_as_percent_of_their_mean_size": 11.5}, "RPBE against r²SCAN+rVV10": {"on_each_member's_sign": {"agree": 2, "disagree": 0}, "on_each_pair's_order": {"agree": 1, "disagree": 0}, "mean_difference": 0.11, "mean_absolute_difference_as_percent_of_the_mean_size": 4.5, "mean_absolute_difference_in_changes_between_members_as_percent_of_their_mean_size": 7.7}}}, {"quantity": "the reaction energy, in eV", "methods_and_checks": ["Plane-wave PAW DFT on slabs in the DFT code, with no zero-point terms. A learned potential proposed the structures, r²SCAN+rVV10 converged them, and any other method is a single point on those. This sort of step hasn't been checked against measurements. Where 17 of our saddles' energies from the gas were set against experiments, mostly for small molecules on silicon and metals, r²SCAN+rVV10 was off by 0.38 eV on average (70% of their mean size), and too low in 16. On the same structures the error was 0.30 eV (55%) in rev-vdW-DF2, 0.28 eV (51%) in RPBE. RPBE has no dispersion term, so can put a state that dispersion binds, as it does a large adsorbed molecule, far too high. The methods' agreement is therefore also counted without it. A value “on a cluster” is a hybrid's on the slab, corrected to the named method on a cluster that is cut from it, and so isn't independent of that hybrid's."], "members": [{"member": "at neighbouring atoms of two dimers in one row (Ge–Si₂H₅ and Ge–H)", "r²SCAN+rVV10": 1.06, "CCSD(T) on a cluster": 1.08, "HSE06-D3(BJ)": 1.15, "rev-vdW-DF2": 0.93, "RPBE": 0.73, "ωB97M-V on a cluster": 1.09}, {"member": "at neighbouring atoms of two dimers in one row (Si–Si₂H₅ and Si–H)", "r²SCAN+rVV10": 1.25, "CCSD(T) on a cluster": 1.3, "HSE06-D3(BJ)": 1.34, "rev-vdW-DF2": 1.15, "RPBE": 0.93, "ωB97M-V on a cluster": 1.3}], "agreement": {"margin": 0.03, "all methods but CCSD(T) on a cluster and RPBE and ωB97M-V on a cluster": {"on_each_member's_sign": {"agree": 2, "disagree": 0}, "on_each_pair's_order": {"agree": 1, "disagree": 0}}, "all methods": {"on_each_member's_sign": {"agree": 2, "disagree": 0}, "on_each_pair's_order": {"agree": 1, "disagree": 0}}, "HSE06-D3(BJ) against r²SCAN+rVV10": {"on_each_member's_sign": {"agree": 2, "disagree": 0}, "on_each_pair's_order": {"agree": 1, "disagree": 0}, "mean_difference": 0.09, "mean_absolute_difference_as_percent_of_the_mean_size": 7.8, "mean_absolute_difference_in_changes_between_members_as_percent_of_their_mean_size": 0.0}, "rev-vdW-DF2 against r²SCAN+rVV10": {"on_each_member's_sign": {"agree": 2, "disagree": 0}, "on_each_pair's_order": {"agree": 1, "disagree": 0}, "mean_difference": -0.115, "mean_absolute_difference_as_percent_of_the_mean_size": 10.0, "mean_absolute_difference_in_changes_between_members_as_percent_of_their_mean_size": 15.8}, "CCSD(T) on a cluster against r²SCAN+rVV10": {"on_each_member's_sign": {"agree": 2, "disagree": 0}, "on_each_pair's_order": {"agree": 1, "disagree": 0}, "mean_difference": 0.035, "mean_absolute_difference_as_percent_of_the_mean_size": 3.0, "mean_absolute_difference_in_changes_between_members_as_percent_of_their_mean_size": 15.8}, "RPBE against r²SCAN+rVV10": {"on_each_member's_sign": {"agree": 2, "disagree": 0}, "on_each_pair's_order": {"agree": 1, "disagree": 0}, "mean_difference": -0.325, "mean_absolute_difference_as_percent_of_the_mean_size": 28.1, "mean_absolute_difference_in_changes_between_members_as_percent_of_their_mean_size": 5.3}, "ωB97M-V on a cluster against r²SCAN+rVV10": {"on_each_member's_sign": {"agree": 2, "disagree": 0}, "on_each_pair's_order": {"agree": 1, "disagree": 0}, "mean_difference": 0.04, "mean_absolute_difference_as_percent_of_the_mean_size": 3.5, "mean_absolute_difference_in_changes_between_members_as_percent_of_their_mean_size": 10.5}}}]}